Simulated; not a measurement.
{"formula": "La6CN2", "space_group": "C2/m", "property": "electric field gradients and quadrupole couplings", "method": {"name": "r²SCAN+rVV10", "program": "dft", "known_error": "In our tests on 74 crystals, none a known magnet or with a U, 83 quadrupole couplings lay typically 10% from the measured ones, but small ones can be far off, and in four salts with nearly degenerate d orbitals Fe's Mössbauer splittings were mostly 1.6 to 3 times too large."}, "notes": ["The gradients are for atoms at rest. Vzz is the tensor's principal value of largest size. A coupling is the size of eQVzz/h, for the isotope's tabulated quadrupole moment Q (Stone, IAEA, INDC(NDS)-0833, 2021). A site's number counts its element's sites in the structure's order.", "At La1, La2, La3 and C, a coarser mesh of k-points may change the gradient by up to a quarter, or by 0.04 × 10²¹ V/m² where it is small.", "The gradients are those of the magnetic state, whose order, uneven filling of the orbitals or slight distortion can give a site a gradient or an asymmetry that the structure's symmetry forbids. Where it makes a site's atoms differ, the largest is given. An NQR line leaves out the hyperfine field of that order, which would split it.", "The remaining notes are on the crystal's structure and ground state.", "r²SCAN+rVV10 can give a metal moments that are too large, or that the real one lacks, and can choose the wrong order."], "values": {"sites": {"La1": {"Vzz_1e21_V_per_m2": -6.05, "asymmetry": 0.43, "isotope": "139La", "quadrupole_coupling_size_MHz": 30.2, "highest_NQR_line_MHz": 6.34}, "La2": {"Vzz_1e21_V_per_m2": 10.1, "asymmetry": 0.63, "isotope": "139La", "quadrupole_coupling_size_MHz": 50.1, "highest_NQR_line_MHz": 10.3}, "La3": {"Vzz_1e21_V_per_m2": -6.92, "asymmetry": 0.6, "isotope": "139La", "quadrupole_coupling_size_MHz": 34.5, "highest_NQR_line_MHz": 7.1}, "C": {"Vzz_1e21_V_per_m2": 0.28, "asymmetry": 0.17}, "N": {"Vzz_1e21_V_per_m2": -0.36, "asymmetry": 0.16, "Vzz_axis": "at 25° to its shortest bond (to La)", "isotope": "14N", "quadrupole_coupling_size_MHz": 0.176, "highest_NQR_line_MHz": 0.139}}}, "structure": {"cell": {"a": 17.902, "b": 3.718, "c": 7.586, "beta": 109.71}, "sites": [["La", "4i", 0.1538, 0, 0.0904], ["La", "4i", 0.1819, 0, 0.5743], ["La", "4i", 0.4822, 0, 0.752], ["C", "2a", 0, 0, 0], ["N", "4i", 0.3303, 0, 0.6641]], "relaxed_in": "r²SCAN+rVV10", "starting_structure": "a calculated one from the Alexandria database"}, "ground_state": {"method": "r²SCAN+rVV10", "program": "dft", "energy_above_hull_meV_per_atom": 11, "magnetic_order": "ferromagnetic", "kind_of_order_is_decided_in_this_method": false}, "notes_on_the_results": {"notes": ["By Löwdin's projections, N's p orbital along the axis of Vzz holds 1.35 electrons, and the two across it 1.34 each on average. These counts move charge from anions to cations, so they compare only between sites with like neighbours, and to about 0.03 electron. In our tests an imbalance of under 0.2 electron followed the gradient poorly."]}, "run_times": {"this_property": ["r²SCAN+rVV10 single point with electric field gradients, 2 runs (9 atoms, spin-polarised): 1.8 min (864 k-points) and 2.8 min (1,728 k-points) on 16 vCPUs (AMD EPYC).", "r²SCAN+rVV10 single point (9 atoms, 405 k-points, spin-polarised): 82 s on 16 vCPUs (AMD EPYC).", "Together these used 96 vCPU-minutes."]}}